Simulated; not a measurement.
{"formula": "Na2PtRh2O6", "space_group": "C2/m", "property": "electric field gradients and quadrupole couplings", "method": {"name": "r²SCAN", "program": "dft", "known_error": "In our tests on 74 crystals, 83 quadrupole couplings of various elements lay typically 10% from the measured ones, and within 25% four times in five, though small ones can be far off."}, "notes": ["The gradients are for atoms at rest. Vzz is the tensor's principal value of largest size. A coupling is the size of eQVzz/h, for the isotope's tabulated quadrupole moment Q (Stone, IAEA, INDC(NDS)-0833, 2021). A site's number counts its element's sites in the structure's order.", "Spin–orbit coupling is left out, which can move the gradients at and beside Pt. In our tests it moved some heavy elements' by next to nothing, and Bi's in Bi₂Se₃ by over half.", "The remaining notes are on the crystal's structure and ground state.", "In our tests on compounds of Rh, Ir, Pd, Pt or Au with oxygen or a halogen, the gap in r²SCAN was typically 30 to 50% narrower than HSE06's, which may itself be too wide."], "caution": "Some of these results are doubtful; see the notes after them.", "structure": {"cell": {"a": 5.359, "b": 9.275, "c": 5.56, "beta": 109.2}, "sites": [["Na", "4g", 0, 0.1689, 0], ["Pt", "2c", 0, 0, 0.5], ["Rh", "4h", 0, 0.3342, 0.5], ["O", "4i", 0.2618, 0, 0.3055], ["O", "8j", 0.2291, 0.167, 0.6918]], "relaxed_in": "r²SCAN", "starting_structure": "a calculated one from the Alexandria database"}, "values": {"sites": {"Na": {"Vzz_1e21_V_per_m2": -0.37, "asymmetry": 0.41, "Vzz_axis": "at 46° to its shortest bond (to O)", "isotope": "23Na", "quadrupole_coupling_size_MHz": 0.943, "highest_NQR_line_MHz": 0.484}, "Pt": {"Vzz_1e21_V_per_m2": null}, "Rh": {"Vzz_1e21_V_per_m2": 1.6, "asymmetry": 0.9}, "O1": {"Vzz_1e21_V_per_m2": 5.74, "asymmetry": 0.89, "isotope": "17O", "quadrupole_coupling_size_MHz": 3.55, "highest_NQR_line_MHz": 0.957}, "O2": {"Vzz_1e21_V_per_m2": -6.05, "asymmetry": 0.89, "isotope": "17O", "quadrupole_coupling_size_MHz": 3.74, "highest_NQR_line_MHz": 1.01}}}, "ground_state": {"method": "r²SCAN", "program": "dft", "energy_above_hull_meV_per_atom": 19, "magnetic_order": "none"}, "notes_on_the_results": {"notes": ["In 10²¹ V/m², Vzz comes out as −6.24 (asymmetry 0.71) at Pt. That isn't given as a value, since it's what is left of large parts that cancel, on which our codes have disagreed.", "Where the asymmetry is near 1, Vzz's sign and axis say little."]}, "run_times": {"this_property": ["r²SCAN single point with electric field gradients (11 atoms, 288 k-points): 23 s on 4 vCPUs (Intel Xeon)."]}}